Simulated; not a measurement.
{"formula": "CoIn4", "space_group": "Im-3m", "property": "optical response and colour of a metal", "method": {"name": "r²SCAN", "program": "dft", "known_error": "In our tests on 21 metals, its reflectance near 633 nm missed the measured one by 4 percentage points in the median, but by 19 to 28 in copper, TiN and AuAl₂, and in an earlier test by 38 in VN."}, "notes": ["The spectrum is that of independent particles, without local fields or spin–orbit coupling. The free electrons' damping isn't calculated, but taken as 0.1 eV. The transitions between bands are smeared by 0.1 eV, and their lifetimes, which would smooth peaks and dips, are left out.", "A reflectance is a flat surface's at normal incidence, and the colour is that of its mirror reflection in daylight. They and ε are means over polarisations. The film is free-standing and has that mean ε, and the sunlight is AM1.5G. The sphere is far smaller than the wavelength, and a value for a range is a mean over photon energy. The dip is the lowest clear local minimum from 390 to 750 nm, and its place is only rough.", "These are the figures of the magnetic order that is given, and can change much with that order. The plasma energy and colour can be far off if the moments are false.", "The lowest plasmon is taken as the first energy at which ε₁ rises through zero with an ε₂ under 2, or under 5 if that zero is sharp. The strongest peak of energy loss can lie far higher. Over 8 eV ε₁ often grazes zero, so the plasmon can be many eV wide, and another zero could have counted. Its energy hasn't been tested against measurement.", "The remaining notes are on the crystal's structure and ground state.", "r²SCAN puts the magnetic metals Cr, Fe and Co too low in energy beside many of their compounds, so one that has been made can seem unstable, most of all where that element is among its competing phases.", "r²SCAN can give a metal moments that are too large, or that the real one lacks, and can choose the wrong order."], "values": {"unscreened_plasma_energy_of_free_electrons_eV": 6.65, "lowest_plasmon_eV": 12.01, "interband_onset_eV": null, "reflectance_percent": {"450 nm": 68, "550 nm": 59, "633 nm": 52, "650 nm": 53}, "permittivity_at_633_nm": {"ε1": 1.1, "ε2": 19}, "dip_in_reflectance": {"wavelength_nm": 630, "reflectance_percent": 52}, "interband_ε2": {"0.5 eV": 32, "0.75 eV": 21, "1 eV": 18, "1.25 eV": 13, "1.5 eV": 16, "2 eV": 20, "3 eV": 11, "5 eV": 4.8}, "colour_CIELAB": {"L*": 82, "a*": -4, "b*": -6, "C*": 7}, "sunlight_absorbed_by_an_opaque_piece_percent": 34, "daylight_through_a_10_nm_film_percent": 17, "absorption_of_a_small_sphere_in_water_um2_per_um3": {"400 to 700 nm": 14, "700 to 1350 nm": 6.2}, "mean_interband_ε2_from_800_to_2500_nm": 19}, "structure": {"cell": {"a": 6.123}, "sites": [["Co", "2a", 0, 0, 0], ["In", "8c", 0.25, 0.25, 0.25]], "relaxed_in": "r²SCAN", "starting_structure": "a calculated one from the Alexandria database"}, "ground_state": {"method": "r²SCAN", "program": "dft", "energy_above_hull_meV_per_atom": 16, "magnetic_order": "ferromagnetic"}, "notes_on_the_results": {"notes": ["The mean ε₁ first rises through zero at 1.93 eV, but with an ε₂ of 19 that is too damped to count as a plasmon. The lowest zero that is sharp, or has little loss, is the plasmon at 12.01 eV.", "Up to 8 eV, the mean ε₂ of the transitions between bands has local peaks of 27 at 2.3 eV and 15 at 3.4 eV. It is already over 1 at 0.3 eV, the lowest energy that is looked at, so no onset is given. A clear window, in which it stays under 1 just above the plasmon, is looked for only where the plasmon lies under 5 eV.", "Between 0.5 and 5 eV, a small sphere of it in water absorbs with its most prominent peak at 3.12 eV, where its cross-section for each volume is 29 μm² per μm³ and ε is −4.6 + 11i. By 5 eV that cross-section has risen further, to 103. The sphere's plasmon needs ε₁ near −3.5 and a small ε₂."]}, "run_times": {"this_property": ["r²SCAN single point with independent-particle optics (5 atoms, 10×10×10 k-mesh, 38 empty bands, spin-polarised): 6.4 min on 4 vCPUs (AMD EPYC)."]}}